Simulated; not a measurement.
{"formula": "Rb2MgVF6", "space_group": "Fm-3m", "property": "magnetic ordering temperature, exchange couplings and magnons", "method": {"name": "r²SCAN+U (U = 1 eV on V) fit to collinear orders' energies, with a classical Monte Carlo", "program": "The DFT code and UppASD 6.0.2", "known_error": "On oxides and fluorides with a U it was mostly too low, and came within a quarter of the measured ordering temperature for 7 of 9 in our first test but only 1 of 11 in a second, where it gave 0.1 to 2 times the measured one, and it was far too high for a ferromagnetic iodide."}, "notes": ["These values belong to the calculated collinear order, which may well not be the real one, and another order would have others.", "The couplings are from the energies of collinear orders, with the relaxed crystal held. 10 runs were made, in cells of up to 40 atoms. The k-meshes have 16 to 36 points.", "The model leaves out anisotropy, which can hold a collinear order against a small gain.", "The Curie–Weiss temperature is much rougher than an ordering temperature, and can have the wrong sign where couplings compete.", "A coupling's neighbours are the number of such pairs that an atom of its first site has, on average.", "With the same couplings, quantum spins S would have mean-field and Curie–Weiss temperatures (S + 1)/S times as large as these classical ones.", "With a U the couplings and magnons may still be too strong. Classical spins order too low, which can hide that in the temperature.", "The remaining notes are on the crystal's structure and ground state.", "In our tests on five chlorides and bromides, the gap in r²SCAN with a U was up to 1.5 eV too narrow. We have tested no fluoride, whose gap may be several eV too narrow.", "r²SCAN+U can choose the wrong magnetic order, or give one to a crystal that really has none."], "caution": "Some of these results are doubtful; see the notes after them.", "structure": {"cell": {"a": 8.237}, "sites": [["Rb", "8c", 0.25, 0.25, 0.25], ["Mg", "4a", 0, 0, 0], ["V", "4b", 0.5, 0.5, 0.5], ["F", "24e", 0.2442, 0, 0]], "relaxed_in": "r²SCAN+U (U = 1 eV on V)", "starting_structure": "a calculated one from the Alexandria database"}, "values": {"curie_temperature_K": null, "mean_field_temperature_K": null, "curie_weiss_temperature_K": -0.8, "model_keeps_the_order": false, "magnon_bandwidth_meV": null, "mean_spins_with_what_they_induce_μB": {"V": 3.0}, "chief_couplings": [{"pair": "V–V", "distance_Å": 5.82, "neighbours": 12, "J_meV": -0.02}, {"pair": "V–V", "distance_Å": 8.24, "neighbours": 6, "J_meV": 0.0}]}, "ground_state": {"method": "r²SCAN+U", "program": "dft", "energy_above_hull_meV_per_atom": 0, "magnetic_order": "ferromagnetic", "kind_of_order_is_decided_in_this_method": false}, "notes_on_the_results": {"notes": ["They are fitted to E = −Σ J e·e over pairs of unit vectors, so a positive J favours parallel spins. There are 2 couplings, out to 8.2 Å, which take in those of longer bonds. The fit misses the energies by 0.00 meV per spin, where those energies span 0.14 meV per spin. One of the orders lies 0.14 meV per spin below the calculated order.", "All of one atom's couplings add up to: V −0.21 meV.", "Cooled in UppASD, the model ends in another collinear order, 0.14 meV per spin below this order. In that state the V–V pairs at 5.82 Å that are parallel in this order have a mean cosine of −0.33, and the V–V pairs at 8.24 Å that are parallel in this order have a mean cosine of +0.33.", "In a classical Monte Carlo (UppASD) the cooled state orders at 0.09 K, against 0.26 K in mean field. Since that state isn't the collinear order that was calculated, neither of its temperatures is given as a value.", "The remaining notes are on the crystal's structure and ground state.", "The magnetic order is undecided, since the lowest states are too close to rank with confidence.", "The gap depends on the order: in r²SCAN+U and on the same k-points, another state, with opposed spins and no net moment, has a gap that is 0.14 eV wider."]}, "run_times": {"this_property": ["r²SCAN+U single point, 8 runs (spin-polarised): from 10 s (20 atoms, 36 k-points) to 47 s (40 atoms, 16 k-points) on 4 vCPUs (Intel Xeon), summing to 3.0 min.", "r²SCAN+U single point, 2 runs (40 atoms, 16 k-points, spin-polarised): 14 to 19 s each on 16 vCPUs (Intel Xeon).", "UppASD, classical Heisenberg Monte Carlo temperature scan with the model's ground state (1 spin and 9 couplings per cell, supercells of some thousands of spins): 32 s on 16 vCPUs (AMD EPYC).", "Together these used 29 vCPU-minutes."]}}